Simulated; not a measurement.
{"material": "amorphous SiO₂/largely crystalline HfO₂ with an oxide layer of 75% Be and 25% Sr", "family": "dipole layers between amorphous silica and largely crystalline hafnia", "design": {"dopant": "Be", "codopant": "Sr", "share": 25}, "added_cations_1e14_per_cm2": {"Be": 5.44, "Sr": 1.81}, "method": "Learned potentials made this structure. NEP89 quenched the two films, and PET-MAD relaxed them, and then, with every mass set to 25 u, melted the middle of the stack at 5000 K, held it at 3200 K for 4.5 ps, cooled it to 1400 K in 9 ps and then to 100 K, and relaxed it. r²SCAN at 500 eV (PAW, Γ point, dipole correction) then relaxed it for up to 12 steps, towards 0.12 eV/Å. Atoms tagged 0 stayed where the potentials put them, and those tagged 2 moved as one body. The undoped stacks' and crystalline oxides' values were calculated beforehand in the DFT code, with the same PAW files. A threshold shift is the vacuum step of a blank, which is the same stack with a layer of HfO₂, less this stack's.", "check_against_measurements": "This method missed its check: for six elements, differences between mean shifts were 0.32 V off, where 0.25 was allowed and predicting no change gives 0.44. That supports a large change's direction, and not its size. The other quantities are unchecked. No measured shift was compared for Be. Measured with Sr alone, in other stacks: the most negative of five caps of unknown dose (Kirsch et al., Applied Physics Letters, 2008), whose shifts were 0.25 to 0.6 V in size (Sivasubramani et al., VLSI Symposium 2007).", "limits": "There is no silicon channel, gate metal or fixed charge, and the layer was put at the interface by hand. The potentials have no explicit long-range electrostatics. PET-MAD's energies favour large dipoles more than r²SCAN's do, so it probably exaggerates differences between layers. The slab's free faces can set its gap. The melt's height is fixed by an assumed volume for each oxide, which the added thickness mostly repeats.", "note": "This is one small glass. Its step scatters from glass to glass by 0.6 to 1.2 V, depending on the layer, so only the mean of many is a prediction. A state's shares are as the DFT code divides it among the atoms, and another division would give other shares.", "zero_of_the_shifts": "The blank only adds HfO₂ to HfO₂, which should shift nothing, yet its vacuum step lies 0.26 ± 0.05 V from that of the stack with no layer, for an unknown cause. So the zero of these shifts is unsure by about that much, and those from the blank were mostly more negative than the measured ones.", "threshold_shift_of_all_cells_V": {"mean": -0.321, "standard_error": 0.072, "cells": 128, "mean_from_the_stack_with_no_layer": -0.056}, "r2SCAN": {"vacuum_step_hafnia_less_silica_eV": -1.591, "slab_gap_eV": 4.132, "highest_filled_state_shares": {"O": 0.92, "Si": 0.01, "Hf": 0.02, "Be": 0.05, "Sr": 0.0}, "lowest_empty_state_shares": {"O": 0.4, "Si": 0.0, "Hf": 0.6, "Be": 0.0, "Sr": 0.0}, "threshold_shift_V": 0.226, "largest_force_left_eV_per_angstrom": 0.114, "dopants": {"Be": {"effective_coordination_number": 2.94, "oxygen_bond_angstrom": 1.551, "share_of_its_oxygens_on_Si": 0.71, "share_of_its_oxygens_on_Hf": 0.29}, "Sr": {"effective_coordination_number": 6.57, "oxygen_bond_angstrom": 2.62, "share_of_its_oxygens_on_Si": 0.73, "share_of_its_oxygens_on_Hf": 0.53}}, "Si_O_Si_bridges": 37, "oxygens_on_one_Si": 22, "O_O_bonds": 0}, "structure_from_the_learned_potentials": {"cell_angstrom": [10.5, 10.5, 28.0], "elements": "O O O O O Si Si O Si Si Si Si O O O O O O Si O O O Si O Si Si O Si Si O O O O O O Si O O O O Si O O O O Si Si Si O O O Si Si Si O O O O O O O Si O O O Si O O Si Si O O Hf O O O Hf Hf O O O O Hf O O Hf O O Hf O Hf O O O Hf O O O O O Hf Hf O O O O O O O Hf O O O O O O O Hf Hf Hf Hf O O O O O Hf O O Hf Hf O O Hf Hf O O Hf Hf O Hf Hf O O O Be Be O O Be O Sr Be Be O O O O Sr Be", "tags": "0001110111010010110000111011001110100011000101001010110000100111100011111221121121211121112222111222211222222112111211222111222222121121121112211111111111111111", "positions_angstrom": [[0.65, 7.372, 8.652], [7.923, 1.244, 8.881], [8.606, 9.774, 5.868], [8.647, 1.757, 17.22], [3.183, 10.058, 10.544], [7.542, 7.028, 10.046], [7.054, 9.508, 6.311], [6.53, 8.037, 10.708], [8.036, 2.823, 9.234], [8.725, 4.926, 15.688], [3.577, 5.791, 7.243], [1.573, 0.729, 15.21], [9.646, 9.429, 8.176], [1.666, 3.479, 5.316], [9.06, 7.668, 10.24], [0.365, 2.667, 7.414], [0.06, 3.08, 12.604], [2.817, 6.04, 14.055], [6.63, 6.561, 7.046], [2.725, 1.775, 6.938], [2.504, 6.864, 6.644], [7.392, 6.573, 8.491], [3.913, 3.098, 11.919], [2.171, 9.766, 14.945], [6.194, 4.58, 10.65], [6.426, 0.661, 8.618], [5.607, 0.445, 9.992], [9.005, 2.823, 12.093], [10.016, 9.482, 6.608], [9.395, 3.806, 5.544], [9.07, 3.029, 10.454], [7.47, 5.567, 10.862], [5.08, 9.49, 12.294], [0.58, 0.2, 6.425], [7.801, 3.611, 12.779], [1.262, 1.297, 7.428], [8.175, 3.65, 7.856], [7.003, 2.709, 5.617], [6.574, 3.269, 9.825], [5.082, 5.485, 9.924], [0.353, 3.848, 6.268], [1.536, 0.612, 8.856], [5.041, 6.431, 7.335], [4.291, 1.528, 12.009], [3.737, 4.37, 6.497], [5.449, 7.885, 16.494], [5.783, 1.675, 5.926], [3.136, 2.977, 5.932], [8.852, 6.084, 16.907], [4.432, 2.27, 5.199], [2.828, 1.786, 15.157], [7.929, 3.869, 6.27], [3.495, 5.247, 10.13], [1.636, 0.048, 10.384], [6.676, 9.743, 7.884], [6.801, 7.912, 6.141], [5.627, 1.62, 7.561], [6.175, 0.134, 5.485], [6.465, 8.598, 15.446], [0.434, 5.36, 6.884], [0.163, 8.031, 6.191], [10.205, 8.463, 9.371], [0.572, 9.286, 10.452], [6.021, 6.759, 12.983], [1.578, 7.902, 13.098], [0.928, 6.899, 7.097], [2.892, 5.455, 8.675], [7.207, 5.324, 6.159], [4.575, 0.068, 11.186], [2.062, 6.454, 12.609], [3.277, 3.663, 10.524], [3.006, 6.278, 11.288], [10.05, 7.831, 17.262], [1.6, 0.186, 20.788], [10.345, 8.291, 22.798], [8.401, 5.782, 14.371], [5.266, 5.39, 18.582], [3.348, 1.602, 21.271], [3.263, 9.286, 19.345], [0.094, 9.355, 18.486], [6.849, 0.232, 22.743], [10.417, 1.381, 19.104], [10.346, 6.851, 21.274], [3.984, 8.08, 15.796], [3.387, 6.044, 19.034], [8.518, 5.357, 18.81], [5.096, 7.965, 20.984], [3.279, 1.575, 19.123], [1.812, 10.421, 18.702], [6.912, 6.56, 19.208], [5.097, 9.438, 22.373], [8.608, 5.437, 20.788], [3.347, 0.233, 22.744], [8.594, 7.963, 20.986], [6.524, 5.017, 13.7], [1.025, 1.028, 16.761], [0.319, 0.958, 14.193], [6.843, 8.291, 22.801], [5.097, 2.716, 20.981], [6.848, 5.481, 22.743], [5.097, 4.188, 22.372], [0.01, 2.743, 17.365], [8.531, 9.815, 14.389], [10.35, 5.482, 22.748], [3.347, 5.483, 22.746], [3.348, 8.293, 22.799], [8.608, 0.185, 20.788], [1.599, 5.435, 20.789], [10.349, 0.231, 22.746], [1.528, 5.438, 18.553], [1.464, 6.796, 17.056], [8.598, 2.714, 20.986], [3.3, 0.097, 17.238], [8.484, 9.267, 17.11], [4.828, 3.627, 17.645], [1.596, 7.964, 20.988], [1.942, 3.659, 17.528], [2.093, 7.761, 15.17], [3.346, 6.853, 21.273], [6.845, 6.852, 21.274], [1.598, 9.438, 22.374], [5.599, 6.328, 16.877], [5.621, 8.782, 17.849], [4.916, 4.355, 14.58], [5.102, 0.189, 20.788], [10.349, 3.041, 22.795], [8.598, 9.437, 22.373], [6.846, 3.042, 22.797], [1.6, 2.714, 20.984], [1.6, 4.187, 22.373], [8.78, 0.207, 18.56], [3.35, 3.042, 22.798], [7.389, 3.991, 15.911], [3.448, 2.212, 17.099], [6.846, 1.604, 21.272], [10.282, 6.668, 19.096], [9.088, 1.224, 12.492], [8.601, 4.187, 22.373], [4.824, 10.335, 18.639], [6.857, 1.038, 18.982], [6.728, 2.619, 17.33], [10.349, 1.6, 21.272], [5.098, 5.438, 20.787], [5.368, 1.285, 16.745], [0.063, 8.015, 15.39], [3.559, 4.669, 14.09], [1.19, 4.052, 12.647], [10.2, 4.16, 18.721], [1.31, 1.042, 11.564], [9.289, 0.468, 13.859], [7.054, 4.004, 18.759], [4.63, 10.293, 14.68], [0.342, 1.484, 12.632], [7.835, 9.272, 15.619], [2.817, 3.688, 13.005], [5.349, 4.023, 11.998], [0.795, 5.494, 12.434], [10.012, 3.966, 15.847], [9.478, 7.729, 13.194], [5.813, 8.028, 12.068]]}, "structure_after_r2SCAN": {"cell_angstrom": [10.5, 10.5, 28.0], "elements": "O O O O O Si Si O Si Si Si Si O O O O O O Si O O O Si O Si Si O Si Si O O O O O O Si O O O O Si O O O O Si Si Si O O O Si Si Si O O O O O O O Si O O O Si O O Si Si O O Hf O O O Hf Hf O O O O Hf O O Hf O O Hf O Hf O O O Hf O O O O O Hf Hf O O O O O O O Hf O O O O O O O Hf Hf Hf Hf O O O O O Hf O O Hf Hf O O Hf Hf O O Hf Hf O Hf Hf O O O Be Be O O Be O Sr Be Be O O O O Sr Be", "tags": "0001110111010010110000111011001110100011000101001010110000100111100011111221121121211121112222111222211222222112111211222111222222121121121112211111111111111111", "positions_angstrom": [[0.65, 7.372, 8.652], [7.923, 1.244, 8.881], [8.606, 9.774, 5.868], [9.177, 2.113, 16.98], [3.22, 10.064, 10.554], [7.553, 7.054, 10.036], [7.054, 9.508, 6.311], [6.515, 8.056, 10.662], [8.078, 2.817, 9.227], [9.124, 5.307, 15.446], [3.577, 5.791, 7.243], [2.021, 1.076, 15.034], [9.646, 9.429, 8.176], [1.666, 3.479, 5.316], [9.068, 7.712, 10.238], [0.365, 2.667, 7.414], [0.258, 3.368, 12.408], [3.129, 6.243, 13.999], [6.63, 6.561, 7.046], [2.725, 1.775, 6.938], [2.504, 6.864, 6.644], [7.392, 6.573, 8.491], [4.0, 3.176, 11.934], [2.596, 10.112, 14.755], [6.274, 4.58, 10.658], [6.426, 0.661, 8.618], [5.611, 0.485, 9.988], [9.184, 3.024, 12.018], [10.016, 9.482, 6.608], [9.395, 3.806, 5.544], [9.174, 3.092, 10.374], [7.513, 5.606, 10.863], [5.184, 9.573, 12.286], [0.58, 0.2, 6.425], [7.981, 3.774, 12.746], [1.262, 1.297, 7.428], [8.175, 3.65, 7.856], [7.003, 2.709, 5.617], [6.655, 3.234, 9.9], [5.179, 5.4, 9.82], [0.353, 3.848, 6.268], [1.536, 0.612, 8.856], [5.041, 6.431, 7.335], [4.341, 1.587, 12.024], [3.737, 4.37, 6.497], [5.898, 8.21, 16.281], [5.783, 1.675, 5.926], [3.136, 2.977, 5.932], [9.303, 6.455, 16.664], [4.432, 2.27, 5.199], [3.276, 2.12, 14.964], [7.929, 3.869, 6.27], [3.599, 5.243, 10.081], [1.681, 0.065, 10.375], [6.676, 9.743, 7.884], [6.801, 7.912, 6.141], [5.627, 1.62, 7.561], [6.175, 0.134, 5.485], [6.915, 8.929, 15.251], [0.434, 5.36, 6.884], [0.163, 8.031, 6.191], [10.222, 8.481, 9.367], [0.591, 9.306, 10.47], [6.091, 6.867, 13.003], [2.048, 8.173, 12.931], [0.928, 6.899, 7.097], [2.892, 5.455, 8.675], [7.207, 5.324, 6.159], [4.6, 0.114, 11.191], [2.376, 6.653, 12.559], [3.349, 3.683, 10.529], [3.23, 6.333, 11.22], [10.528, 8.196, 17.066], [2.148, 0.591, 20.553], [10.892, 8.696, 22.563], [8.696, 6.105, 14.128], [5.808, 5.761, 18.371], [3.895, 2.007, 21.036], [3.774, 9.686, 19.128], [0.619, 9.747, 18.24], [7.396, 0.638, 22.508], [10.956, 1.782, 18.877], [10.893, 7.256, 21.039], [4.43, 8.412, 15.609], [3.926, 6.421, 18.793], [9.05, 5.726, 18.585], [5.643, 8.37, 20.749], [3.805, 1.978, 18.88], [2.325, 10.837, 18.47], [7.454, 6.945, 18.969], [5.644, 9.844, 22.138], [9.155, 5.842, 20.553], [3.894, 0.638, 22.509], [9.141, 8.368, 20.751], [6.741, 5.192, 13.719], [1.502, 1.385, 16.585], [0.707, 1.343, 14.102], [7.39, 8.696, 22.566], [5.644, 3.122, 20.746], [7.396, 5.887, 22.508], [5.644, 4.593, 22.136], [0.518, 3.146, 17.096], [9.019, 10.058, 14.308], [10.897, 5.887, 22.513], [3.894, 5.888, 22.511], [3.895, 8.698, 22.564], [9.155, 0.59, 20.553], [2.146, 5.84, 20.554], [10.896, 0.636, 22.511], [2.068, 5.815, 18.319], [1.961, 7.172, 16.86], [9.144, 3.119, 20.751], [3.826, 0.497, 17.014], [8.935, 9.591, 16.98], [5.38, 3.965, 17.538], [2.144, 8.369, 20.752], [2.46, 4.059, 17.244], [2.547, 8.096, 14.984], [3.893, 7.258, 21.038], [7.392, 7.258, 21.039], [2.144, 9.843, 22.138], [6.093, 6.645, 16.624], [6.061, 9.098, 17.643], [5.127, 4.463, 14.622], [5.649, 0.595, 20.553], [10.896, 3.446, 22.56], [9.145, 9.842, 22.138], [7.392, 3.448, 22.562], [2.147, 3.119, 20.749], [2.147, 4.592, 22.138], [9.329, 0.587, 18.339], [3.896, 3.447, 22.562], [7.795, 4.352, 15.708], [3.997, 2.63, 16.856], [7.393, 2.009, 21.037], [10.806, 7.045, 18.869], [9.356, 1.465, 12.495], [9.148, 4.592, 22.138], [5.33, 10.694, 18.416], [7.397, 1.426, 18.762], [7.25, 2.953, 17.163], [10.896, 2.006, 21.036], [5.645, 5.843, 20.552], [5.894, 1.665, 16.505], [0.517, 8.333, 15.199], [3.789, 4.831, 14.073], [1.361, 4.336, 12.65], [10.732, 4.534, 18.468], [1.413, 1.144, 11.484], [9.701, 0.756, 13.833], [7.617, 4.37, 18.559], [5.077, 10.658, 14.544], [0.568, 1.78, 12.528], [8.276, 9.564, 15.508], [2.956, 3.884, 13.004], [5.438, 4.076, 12.018], [1.02, 5.8, 12.496], [10.422, 4.344, 15.595], [9.899, 8.033, 13.002], [5.888, 8.107, 12.061]]}, "run_times": ["melt and quench of 2 cells with the learned potential PET-MAD, 64 runs (160 atoms): 2,404 to 5,234 s each on 4 vCPUs (AMD EPYC, Intel Xeon).", "r²SCAN relaxation, 128 runs (160 atoms): 104 to 851 s each on 16 vCPUs (AMD EPYC, Intel Xeon).", "HSE06 single point, 4 runs (160 atoms): 372 to 573 s each on 16 vCPUs (AMD EPYC, Intel Xeon)."]}